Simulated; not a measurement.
{"formula": "CdZnGe2P4", "space_group": "I-4", "property": "point defect", "of": {"defect": "C on P's site"}, "method": {"name": "DD-RSH-CAM supercell at one k-point, with the atoms held where r²SCAN left them after a search in PBEsol, and corrected for its size", "program": "VASP 6.6.1, with our DFT code for the band gap and the permittivities, and pydefect 0.10.1 for the correction", "known_error": "Four deep acceptors' levels were 0.4 to 1.2 eV deeper than measured."}, "notes": ["Charges from +1 to −1 were calculated, in a supercell of 48 atoms whose images lie 10.4 Å apart. There, at one mean-value k-point, away from Γ, VASP relaxed ten defect structures with PBEsol, and then, with r²SCAN, the best at each charge that the defect held. A relaxation stops, often at its first step in the second functional, once it is predicted to gain under 4 meV more in the first or 8 meV in the second, and that gain is counted. One that runs out of steps may have up to 50 meV left. The size correction (after Kumagai and Oba) uses a static permittivity of 12.8 to 12.9 by axis.", "Only the nearest neighbours are listed, so longer bonds may be left out.", "The remaining notes are on the crystal's structure and ground state.", "The gap in r²SCAN is typically 20 to 30% too narrow, by our tests."], "caution": "Some of these results are doubtful; see the notes after them.", "structure": {"cell": {"a": 5.594, "c": 10.817}, "sites": [["Cd", "2a", 0, 0, 0], ["Zn", "2c", 0, 0.5, 0.25], ["Ge", "2b", 0, 0, 0.5], ["Ge", "2d", 0, 0.5, 0.75], ["P", "8g", 0.2311, 0.2379, 0.6302]], "relaxed_in": "r²SCAN", "starting_structure": "a calculated one from the Open Quantum Materials Database"}, "values": {"host_band_gap_eV": 1.92, "stable_charges": [1, -1], "further_charges_may_be_stable": true, "transition_levels": [{"charges": "+1/-1", "above_valence_band_eV": 0.05, "below_conduction_band_eV": 1.86}]}, "ground_state": {"method": "r²SCAN", "program": "our DFT code", "energy_above_hull_meV_per_atom": 12, "magnetic_order": "none"}, "notes_on_the_results": {"notes": ["VASP then ran DD-RSH-CAM on three of the defect's structures and on the perfect cell, with the atoms held. Those are the states that were stable in r²SCAN or might become so, and the hybrid hasn't tested any other charge. The valence-band top is the perfect cell's highest level, moved by r²SCAN's step from its k-point to the true top, and the gap of 1.9 eV is DD-RSH-CAM's by our DFT code. DD-RSH-CAM's share of exact exchange falls from 100% at short range to 9% at long range, which is the inverse of the crystal's electronic permittivity, and is half way between at 0.4 Å.", "As the Fermi level rises through the gap, the defect's charge goes from +1 to −1. (+1/−1) lies 0.05 eV above the valence-band top and 1.86 eV below the conduction-band bottom. It takes more than one electron at once, but there the charge 0 lies 0.03 eV higher by a hydrogen-like estimate, so near that a negative U isn't shown.", "Counting from the valence-band top, the study from r²SCAN's energies, in HSE06's gap of 1.8 eV, has (0/−1) shallow, about 0.029 eV from the valence-band top by a hydrogen-like model.", "At a charge of −1, it has 2 Ge at 1.98 Å, 1 Zn at 2.07 Å and 1 Cd at 2.26 Å, where P had 2 Ge at 2.34 Å, 1 Zn at 2.39 Å and 1 Cd at 2.53 Å. At a charge of +1, it has 1 P at 1.89 Å, 2 Ge at 2.03 to 2.08 Å and 1 Zn at 2.13 Å, where P had 2 Ge at 2.34 Å, 1 Zn at 2.39 Å and 1 Cd at 2.53 Å (of which 1 Cd is now 3.83 Å away), and lies 1.0 Å off the site, and one P atom has moved 0.9 Å towards the defect's site.", "In DD-RSH-CAM some of the charge is in a band at a charge of 0, so that state is left out.", "These further numbers aren't settled. A state at a charge of 0 isn't counted, since some of the charge is in a band. If it is counted, then by DD-RSH-CAM's own states, at +1, 0 and −1, (0/−1) lies 0.13 eV above the valence-band top. The energy of so spread a hole depends on the cell. At its one k-point, the perfect crystal's highest filled level lies 0.23 eV below the valence-band top, and the hole gains up to 0.17 eV by exchange with itself.", "A charge of 0 came out stable in r²SCAN, and here its energy is only an estimate, so the level that skips it may be false.", "The level (+1/−1) lies so near the valence-band top that the charge +1 may not be stable."]}, "run_times": {"this_property": ["Our DFT code, r²SCAN DFPT permittivity and Born charges with their ground state (8 atoms, 128 k-points, 9×9×9 k-mesh for the density and further k-points of its own for the field's response): 1.7 min on 16 vCPUs (AMD EPYC).", "Our DFT code, RPA@r²SCAN dielectric matrix at one q-point with its ground state (8 atoms, 4 k-points, 706 empty bands, 150 eV screening cutoff): 8 s on 16 vCPUs (AMD EPYC).", "Our DFT code, DD-RSH-CAM single point (8 atoms, 5×5×5 k-mesh): 61 s on 16 vCPUs (AMD EPYC).", "Our DFT code, DD-RSH-CAM's screened stand-in single point with band energies (8 atoms, 5×5×5 k-mesh, bands at 2 k-points): 90 s on 16 vCPUs (AMD EPYC).", "Our DFT code, r²SCAN single point (8 atoms, 4×4×4 k-mesh): 5 s on 4 vCPUs (Intel Xeon 6975P-C).", "Our DFT code, HSE06 single point with band energies (8 atoms, 5×5×5 k-mesh, bands at 2 k-points): 71 s on 16 vCPUs (AMD EPYC).", "Our DFT code, r²SCAN single point with band energies (8 atoms, 128 k-points, bands at 4 k-points): 6 s on 4 vCPUs (AMD EPYC).", "Our DFT code, r²SCAN DFPT Γ-point phonons, permittivity and Born charges with their ground state (8 atoms, 128 k-points, 9×9×9 k-mesh for the density and further k-points of its own for the field's response): 1.7 min on 16 vCPUs (AMD EPYC).", "pydefect, finite-size charge corrections, 11 runs: 2 to 3 s each on 4 vCPUs (AMD EPYC), summing to 27 s.", "Its runs, timed or not, include those on the perfect crystal, and the semilocal search for the defect's structures."]}}